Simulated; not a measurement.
{"series": "O K edges: perfect cells of amorphous In–Ga–Zn oxides with Ga:Zn = 1:2", "what_changes": "In's share of the cations, and the rate of cooling where the members' names differ in it", "about": "These values are gathered from the members' own records, and the series may have further members that aren't given here. A pair of members is compared in the methods that have both. The methods disagree on it if two put it in opposite orders, each by more than any stated margin, and it's otherwise too close to tell if one is within that margin. Signs are counted likewise. A percentage is null where the mean size is within the margin. Agreement between methods doesn't show that they're right.", "quantities": [{"quantity": "the mean over a film of the edge of an O drawn at random, in eV", "methods_and_checks": ["Plane-wave PAW DFT in VASP 6.6.1, with the potentials In_d, Ga_d_GW, Zn, O and H, at 450 eV, in a periodic amorphous cell of about 72 metal atoms, made self-consistent at the one k-point (¼, ¼, ¼). Each run begins with a rough one in PBEsol, which in a charged cell gives a BRMIX warning, as it starts from neutral atoms. Every run is a single point at a structure that r²SCAN relaxed in our DFT code, in a cell that a learned potential had quenched. The O K edge is the absorption of X-rays by one O's 1s electron, in the dipole approximation, as the mean of three polarisations. The cell is made self-consistent, without spin, with a whole 1s electron or half of one taken from that O and from the cell, in the meta-GGA r²SCAN or LAK. With that density held, the empty levels are found at four special k-points. A line's energy is its level, plus the cost in total energy of the whole hole in the same functional, plus one constant for each method, which puts crystalline ZnO's highest peak at 537.6 eV, the median of seven published spectra, which span 1.1 eV. Lines are Gaussians, 1 eV wide at half height, and there are no vibrations or excitations of a second electron. Everything is for 528 to 548 eV. The edge is where the cross-section first reaches 0.25 Mb, the mean energy is weighted by it, and a peak is a maximum that stands out by 3% of the highest. An initial-state shift is the depth of r²SCAN's 1s level with no hole, less the mean in the perfect cell. The O were drawn at random. In, Ga and Zn count as bonded to O within 2.65, 2.35 and 2.5 Å, and to H within 2.45, 2.2 and 2.25, and H to O within 1.3. At three sites in r²SCAN with a whole hole, a 3×3×3 mesh in place of the four k-points changed the cross-section by 1% on average, and moved the edge and peaks by at most 0.1 eV, though a faint peak can come or go. No larger cell was tried, and no second code has repeated a spectrum. Six measured peaks of crystalline β-Ga₂O₃, In₂O₃ and Mg(OH)₂ were compared with our nearest ones. On the scale that we had fixed beforehand, from the highest peaks of ZnO and MgO, r²SCAN's with a whole hole were 1.0 eV off on average, or 30% of the peaks' spacing, which misses our bar of 15%. That matched different peaks of MgO, so after seeing the spectra we set the scale here on ZnO alone. On it the miss is 0.5 eV (15%) with a whole hole in either functional, which is no fresh test. Half a hole does as well on the oxides, but gives no separate first peak in the hydroxide. The heights weren't checked, and we found no measured spectrum of a film like these or of a defect. The methods share their atoms, so they can agree on a difference that is only the sample's scatter."], "members": [{"member": "In:Ga:Zn = 0:1:2, cooled at 30 K/ps", "note": "Over 56 values, with a standard error of about 0.05.", "r²SCAN, whole hole": 532.43, "r²SCAN, half a hole": 532.42, "LAK, whole hole": 532.33}, {"member": "In:Ga:Zn = 1:3:6, cooled at 10 K/ps", "note": "Over 64 values, with a standard error of about 0.06.", "r²SCAN, whole hole": 532.27, "r²SCAN, half a hole": 532.2, "LAK, whole hole": 532.19}, {"member": "In:Ga:Zn = 1:1:2, cooled at 30 K/ps", "note": "Over 64 values, with a standard error of about 0.06.", "r²SCAN, whole hole": 532.07, "r²SCAN, half a hole": 532.01, "LAK, whole hole": 532.0}, {"member": "In:Ga:Zn = 2:1:2, cooled at 10 K/ps", "note": "Over 56 values, with a standard error of about 0.07.", "r²SCAN, whole hole": 531.96, "r²SCAN, half a hole": 531.86, "LAK, whole hole": 531.9}, {"member": "In:Ga:Zn = 3:1:2, cooled at 10 K/ps", "note": "Over 56 values, with a standard error of about 0.06.", "r²SCAN, whole hole": 531.81, "r²SCAN, half a hole": 531.69, "LAK, whole hole": 531.76}], "agreement": {"margin": 0.1, "all methods": {"on_each_member's_sign": {"agree": 5, "disagree": 0}, "on_each_pair's_order": {"agree": 9, "disagree": 0, "too_close_to_tell": 1}}, "r²SCAN, half a hole against r²SCAN, whole hole": {"on_each_member's_sign": {"agree": 5, "disagree": 0}, "on_each_pair's_order": {"agree": 10, "disagree": 0}, "mean_difference": -0.072, "mean_absolute_difference_as_percent_of_the_mean_size": 0.0, "mean_absolute_difference_in_changes_between_members_as_percent_of_their_mean_size": 16.8}, "LAK, whole hole against r²SCAN, whole hole": {"on_each_member's_sign": {"agree": 5, "disagree": 0}, "on_each_pair's_order": {"agree": 9, "disagree": 0, "too_close_to_tell": 1}, "mean_difference": -0.072, "mean_absolute_difference_as_percent_of_the_mean_size": 0.0, "mean_absolute_difference_in_changes_between_members_as_percent_of_their_mean_size": 7.7}}}, {"quantity": "the mean over a film of the mean energy of an O drawn at random, in eV", "methods_and_checks": ["Plane-wave PAW DFT in VASP 6.6.1, with the potentials In_d, Ga_d_GW, Zn, O and H, at 450 eV, in a periodic amorphous cell of about 72 metal atoms, made self-consistent at the one k-point (¼, ¼, ¼). Each run begins with a rough one in PBEsol, which in a charged cell gives a BRMIX warning, as it starts from neutral atoms. Every run is a single point at a structure that r²SCAN relaxed in our DFT code, in a cell that a learned potential had quenched. The O K edge is the absorption of X-rays by one O's 1s electron, in the dipole approximation, as the mean of three polarisations. The cell is made self-consistent, without spin, with a whole 1s electron or half of one taken from that O and from the cell, in the meta-GGA r²SCAN or LAK. With that density held, the empty levels are found at four special k-points. A line's energy is its level, plus the cost in total energy of the whole hole in the same functional, plus one constant for each method, which puts crystalline ZnO's highest peak at 537.6 eV, the median of seven published spectra, which span 1.1 eV. Lines are Gaussians, 1 eV wide at half height, and there are no vibrations or excitations of a second electron. Everything is for 528 to 548 eV. The edge is where the cross-section first reaches 0.25 Mb, the mean energy is weighted by it, and a peak is a maximum that stands out by 3% of the highest. An initial-state shift is the depth of r²SCAN's 1s level with no hole, less the mean in the perfect cell. The O were drawn at random. In, Ga and Zn count as bonded to O within 2.65, 2.35 and 2.5 Å, and to H within 2.45, 2.2 and 2.25, and H to O within 1.3. At three sites in r²SCAN with a whole hole, a 3×3×3 mesh in place of the four k-points changed the cross-section by 1% on average, and moved the edge and peaks by at most 0.1 eV, though a faint peak can come or go. No larger cell was tried, and no second code has repeated a spectrum. Six measured peaks of crystalline β-Ga₂O₃, In₂O₃ and Mg(OH)₂ were compared with our nearest ones. On the scale that we had fixed beforehand, from the highest peaks of ZnO and MgO, r²SCAN's with a whole hole were 1.0 eV off on average, or 30% of the peaks' spacing, which misses our bar of 15%. That matched different peaks of MgO, so after seeing the spectra we set the scale here on ZnO alone. On it the miss is 0.5 eV (15%) with a whole hole in either functional, which is no fresh test. Half a hole does as well on the oxides, but gives no separate first peak in the hydroxide. The heights weren't checked, and we found no measured spectrum of a film like these or of a defect. The methods share their atoms, so they can agree on a difference that is only the sample's scatter."], "members": [{"member": "In:Ga:Zn = 0:1:2, cooled at 30 K/ps", "note": "Over 56 values, with a standard error of about 0.03.", "r²SCAN, whole hole": 538.67, "r²SCAN, half a hole": 539.03, "LAK, whole hole": 538.61}, {"member": "In:Ga:Zn = 1:3:6, cooled at 10 K/ps", "note": "Over 64 values, with a standard error of about 0.03.", "r²SCAN, whole hole": 538.59, "r²SCAN, half a hole": 538.92, "LAK, whole hole": 538.54}, {"member": "In:Ga:Zn = 1:1:2, cooled at 30 K/ps", "note": "Over 64 values, with a standard error of about 0.03.", "r²SCAN, whole hole": 538.55, "r²SCAN, half a hole": 538.84, "LAK, whole hole": 538.51}, {"member": "In:Ga:Zn = 2:1:2, cooled at 10 K/ps", "note": "Over 56 values, with a standard error of about 0.04.", "r²SCAN, whole hole": 538.49, "r²SCAN, half a hole": 538.73, "LAK, whole hole": 538.45}, {"member": "In:Ga:Zn = 3:1:2, cooled at 10 K/ps", "note": "Over 56 values, with a standard error of about 0.03.", "r²SCAN, whole hole": 538.45, "r²SCAN, half a hole": 538.66, "LAK, whole hole": 538.41}], "agreement": {"margin": 0.06, "all methods": {"on_each_member's_sign": {"agree": 5, "disagree": 0}, "on_each_pair's_order": {"agree": 7, "disagree": 0, "too_close_to_tell": 3}}, "r²SCAN, half a hole against r²SCAN, whole hole": {"on_each_member's_sign": {"agree": 5, "disagree": 0}, "on_each_pair's_order": {"agree": 7, "disagree": 0, "too_close_to_tell": 3}, "mean_difference": 0.286, "mean_absolute_difference_as_percent_of_the_mean_size": 0.1, "mean_absolute_difference_in_changes_between_members_as_percent_of_their_mean_size": 72.2}, "LAK, whole hole against r²SCAN, whole hole": {"on_each_member's_sign": {"agree": 5, "disagree": 0}, "on_each_pair's_order": {"agree": 7, "disagree": 0, "too_close_to_tell": 3}, "mean_difference": -0.046, "mean_absolute_difference_as_percent_of_the_mean_size": 0.0, "mean_absolute_difference_in_changes_between_members_as_percent_of_their_mean_size": 9.3}}}]}